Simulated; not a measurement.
{"series": "Guests making the same hops into vacancies of amorphous Ta₇₅Si₂₅, in which only the guest changes", "guest": "Zn", "host": "amorphous Ta₇₅Si₂₅", "what": "One Zn atom on a site of Ta, hopping into a vacancy of that site's element beside it. A real glass needn't diffuse by vacancies, which can close up, above all when it's warm.", "method": "Plane-wave PAW DFT in our DFT code, in neutral cells at the host's own lattice, with a Gaussian smearing of 0.1 eV and no vibrational terms. r²SCAN relaxed the atoms to about 0.025 eV/Å, and ran climbing-image elastic bands to 0.06, at the one k-point (¼, ¼, ¼) and without the program's default test that a top has only one unstable direction. Its energies are single points with a search for lower electronic states, on a shifted 2×2×2 mesh, with a smooth cutoff centred on 510 eV, and are extrapolated to no smearing. PBEsol and RPBE have the same structures, scaled to the host's volume in that functional, with no relaxation or search of their own, so a very low barrier can come out negative. They start from r²SCAN's state, or for a foreign guest from V to Ni afresh, with a moment on it.", "search": "The learned potential PET-MAD-S 1.6 tried 24 random vacancies, each with up to three of its nearest like atoms. 19 stayed open at both ends of a hop with a barrier, and each took its easiest such hop. r²SCAN ran 12 of them for the host's own atom, and these are among those that it confirmed. So they aren't a fair sample of all its sites, and probably favour that atom over a guest. A guest starts from that atom's band. The potential also relaxed three bowed paths for it, and r²SCAN ran the lowest that went another way, if that was about as low. Other neighbours' hops, and the vacancy's way back round the guest, weren't tried.", "definitions": "The substitution energy is that of exchanging a host atom for the guest, with both elements as reservoirs. It and the binding count from any lower state to which the host relaxed once its atom was put back (host_settled_by_eV). A vacancy's formation energy is against its own element too. The binding is positive where the guest makes the vacancy cheaper to form. The barrier is the path's top over its start. The activation over the host's own atom is the guest's barrier, less that atom's on the same hop and less the binding. An element's reference is its crystal, relaxed in each functional: hexagonal close-packed Zn; body-centred cubic Ta. A rate is (kT/h) exp(−barrier/kT), with that prefactor assumed, for a guest that is already at the start. It ignores the hop back, and so is no rate of diffusion. Neighbours lie within 0.45 Å of the sum of the two covalent radii. Charges and volumes are Bader's, and are null where the program warned of unstable basins at or beside the guest, and for Be, whose charges proved erratic. Moments are Hirshfeld's, and in a host that is otherwise no magnet a small one on the cell alone may be an artefact. atoms_near lists those within 3.6 Å of the guest, by their x, y and z from it in Å. band is at the one k-point, and gives each image's distance of the guest from its start in Å, and its energy in eV. Of the other bands, an unfinished one was usually stopped as too high, so its top is no saddle, and one to no well ends under 0.05 eV below its top. band's_warnings are the program's own codes. estimated_change_at_a_relaxed_volume_eV comes from the pressures and the bulk modulus, and isn't included in any value.", "lab_check": "This sort of host hasn't been checked. In metallic glasses, changes between guests in the main method's mean activation over the host's own atom missed those in measured activation energies of diffusion by 105% of their size.", "known_errors": "Sites differ, and one guest's barriers in one host scatter by a median 60% of their mean. A missed path leaves a barrier too high. Twice as many bowed paths from another seed moved 48 barriers by a mean of 0.000 eV (0.0% of their mean size). Going from the one k-point to the mesh moved 1309 barriers of voids and vacancies by a mean of 0.05 eV (5% of their mean size), and a 3×3×3 mesh then moved 16 voids' barriers by a mean of 0.02 eV (1% of their mean size). VASP's r²SCAN, on the same structures, differed from 23 barriers by a mean of 0.005 eV (0.5% of their mean size). The test of a top's order left 13 voids' barriers unchanged, 12 of them in metallic glasses. Three more, in trial cells of nitrides, gave no comparison, as the repeat found a lower start. No larger cell was tried.", "the_host": {"cells": "3 periodic cells with no surface, chosen from four or five for a low energy and no strong Bragg peak, though so small a cell can be partly ordered or demixed. Learned potentials quenched them from the melt (NEP89, under 1 GPa, at about 4 and 60 K/ps). The learned PET-MAD-S 1.6 annealed each briefly and kept whichever of 770 or more local disturbances, swaps of unlike atoms among them, lowered it, and r²SCAN relaxed it to about zero stress. Such a glass can still settle further, and a deposited film can be more porous, less pure or crystalline.", "atoms_in_a_cell": {"Si": 25, "Ta": 75}, "in_r²SCAN_without_spin": {"density_g_cm3": 13.92, "one_cell's_rough_bulk_modulus_GPa": 210, "states_at_the_Fermi_level_per_eV_and_atom": 0.59, "mean_Bader_charges_e": {"Si": -1.31, "Ta": 0.44}}}, "over_the_hops": {"on_Ta_sites": {"substitution_energy_eV": {"count": 4, "mean": {"r²SCAN": 0.49, "PBEsol": 0.43, "RPBE": 0.53}, "r²SCAN's_range": [-0.07, 1.28], "r²SCAN's_standard_error": 0.33, "methods'_agreement_beyond_0.05_eV": {"on_each_member's_sign": {"agree": 2, "disagree": 1, "too_close_to_tell": 1}, "on_each_pair's_order": {"agree": 6, "disagree": 0}}}, "binding_to_the_vacancy_eV": {"count": 4, "mean": {"r²SCAN": 0.15, "PBEsol": 0.13, "RPBE": 0.18}, "r²SCAN's_range": [-0.25, 0.51], "r²SCAN's_standard_error": 0.16, "methods'_agreement_beyond_0.05_eV": {"on_each_member's_sign": {"agree": 4, "disagree": 0}, "on_each_pair's_order": {"agree": 6, "disagree": 0}}}, "barrier_eV": {"count": 4, "mean": {"r²SCAN": 0.3, "PBEsol": 0.25, "RPBE": 0.23}, "r²SCAN's_range": [0.06, 0.67], "r²SCAN's_standard_error": 0.13, "methods'_agreement_beyond_0.05_eV": {"on_each_member's_sign": {"agree": 3, "disagree": 0, "too_close_to_tell": 1}, "on_each_pair's_order": {"agree": 5, "disagree": 0, "too_close_to_tell": 1}}}, "activation_over_the_host's_own_atom_eV": {"count": 4, "mean": {"r²SCAN": -0.33, "PBEsol": -0.29, "RPBE": -0.41}, "r²SCAN's_range": [-1.07, 0.5], "r²SCAN's_standard_error": 0.32, "methods'_agreement_beyond_0.05_eV": {"on_each_member's_sign": {"agree": 4, "disagree": 0}, "on_each_pair's_order": {"agree": 5, "disagree": 1}}}}}, "hops": [{"hop": 1, "cell": 1, "between_sites_of": "Ta", "doubts": ["Some of these results are doubtful; see the notes after them."], "barrier_eV": {"r²SCAN": 0.67, "PBEsol": 0.56, "RPBE": 0.56}, "end_over_start_eV": {"r²SCAN": 0.67, "PBEsol": 0.53, "RPBE": 0.57}, "substitution_energy_eV": {"r²SCAN": -0.07, "PBEsol": -0.07, "RPBE": 0.06}, "binding_to_the_vacancy_eV": {"r²SCAN": 0.09, "PBEsol": 0.06, "RPBE": 0.17}, "activation_over_the_host's_own_atom_eV": {"r²SCAN": 0.5, "PBEsol": 0.48, "RPBE": 0.31}, "barrier_of_the_host's_own_atom_eV": {"r²SCAN": 0.08, "PBEsol": 0.02, "RPBE": 0.08}, "vacancy's_formation_energy_with_no_guest_eV": {"r²SCAN": 2.82, "PBEsol": 2.83, "RPBE": 2.61}, "log10_of_the_hop's_rate_per_s": {"100 °C": {"r²SCAN": 3.8, "PBEsol": 5.3, "RPBE": 5.3, "spread": 1.5}, "400 °C": {"r²SCAN": 8.1, "PBEsol": 8.9, "RPBE": 9.0, "spread": 0.9}}, "in_r²SCAN": {"with_no_vacancy": {"distance_from_the_site_Å": 0.2, "neighbours": {"Si": {"count": 2, "shortest_Å": 2.58, "mean_Å": 2.6}, "Ta": {"count": 9, "shortest_Å": 2.66, "mean_Å": 2.86}}, "charge_e": -0.42, "volume_Å³": 14.2, "moment_μB": 0.0}, "at_the_start": {"neighbours": {"Si": {"count": 2, "shortest_Å": 2.54, "mean_Å": 2.61}, "Ta": {"count": 8, "shortest_Å": 2.7, "mean_Å": 2.91}}, "charge_e": -0.32, "volume_Å³": 15.8, "moment_μB": 0.0, "atoms_near": "Si -0.73 -1.69 -1.75; Si -1.77 2.02 0.10; Ta -2.02 0.11 1.79; Ta 1.27 0.26 -2.44; Ta 2.54 1.13 0.54; Ta -1.36 -2.41 0.76; Ta 0.21 1.93 2.12; Ta 0.52 2.58 -1.18; Ta 0.59 -1.47 2.70; Ta -1.78 0.63 -2.62; Ta -3.51 -0.38 -0.64; Si 3.25 -1.04 -1.12"}, "at_the_top": {"neighbours": {"Si": {"count": 2, "shortest_Å": 2.57, "mean_Å": 2.59}, "Ta": {"count": 5, "shortest_Å": 2.74, "mean_Å": 2.88}}, "charge_e": -0.07, "volume_Å³": 16.0, "moment_μB": 0.0, "atoms_near": "Si -1.80 -0.37 -1.80; Si 2.29 0.17 -1.23; Ta -0.42 -0.25 2.70; Ta -2.41 -1.19 0.68; Ta 1.44 2.38 0.47; Ta 0.21 1.52 -2.49; Ta 2.81 0.08 1.37; Si 1.50 -1.92 2.07; Ta -0.56 -3.11 1.38; Ta -2.87 1.29 1.66"}, "moving_most_across_the_top": "the guest", "at_the_end": {"neighbours": {"Si": {"count": 2, "shortest_Å": 2.52, "mean_Å": 2.62}, "Ta": {"count": 8, "shortest_Å": 2.78, "mean_Å": 3.0}}, "charge_e": -0.07, "volume_Å³": 15.4, "moment_μB": 0.0}, "jump_Å": 2.22, "neighbours_left_behind": 5, "other_atoms_that_moved_over_1_Å": [], "band": [[0.0, 0.0], [0.3, 0.09], [0.8, 0.37], [1.4, 0.61], [1.6, 0.63], [2.0, 0.6], [2.2, 0.57]], "moved_with_spin": false, "rise_in_the_cell's_pressure_from_start_to_top_GPa": -0.19, "estimated_change_at_a_relaxed_volume_eV": {"barrier": -0.01}}, "notes_on_the_results": {"doubts": ["The end lies under 0.05 eV below the top, on the band or in the single points, so the guest may fall straight back."]}}, {"hop": 2, "cell": 1, "between_sites_of": "Ta", "barrier_eV": {"r²SCAN": 0.06, "PBEsol": 0.04, "RPBE": 0.02}, "end_over_start_eV": {"r²SCAN": -0.72, "PBEsol": -0.79, "RPBE": -0.64}, "substitution_energy_eV": {"r²SCAN": 1.28, "PBEsol": 1.13, "RPBE": 1.19}, "binding_to_the_vacancy_eV": {"r²SCAN": 0.51, "PBEsol": 0.48, "RPBE": 0.47}, "activation_over_the_host's_own_atom_eV": {"r²SCAN": -1.07, "PBEsol": -0.95, "RPBE": -1.0}, "barrier_of_the_host's_own_atom_eV": {"r²SCAN": 0.61, "PBEsol": 0.51, "RPBE": 0.55}, "vacancy's_formation_energy_with_no_guest_eV": {"r²SCAN": 3.33, "PBEsol": 3.31, "RPBE": 3.03}, "log10_of_the_hop's_rate_per_s": {"100 °C": {"r²SCAN": 12.1, "PBEsol": 12.4, "RPBE": 12.6, "spread": 0.5}, "400 °C": {"r²SCAN": 12.7, "PBEsol": 12.9, "RPBE": 13.0, "spread": 0.3}}, "in_r²SCAN": {"with_no_vacancy": {"distance_from_the_site_Å": 0.3, "neighbours": {"Si": {"count": 3, "shortest_Å": 2.43, "mean_Å": 2.52}, "Ta": {"count": 9, "shortest_Å": 2.76, "mean_Å": 3.05}}, "charge_e": -0.12, "volume_Å³": 14.1, "moment_μB": 0.0}, "at_the_start": {"neighbours": {"Si": {"count": 3, "shortest_Å": 2.46, "mean_Å": 2.52}, "Ta": {"count": 7, "shortest_Å": 2.74, "mean_Å": 3.04}}, "charge_e": -0.14, "volume_Å³": 15.5, "moment_μB": 0.0, "atoms_near": "Si -1.95 1.02 1.11; Si -1.44 -1.04 -1.81; Si 1.85 -0.08 1.78; Ta 2.28 1.43 -0.50; Ta 0.49 -2.62 -0.82; Ta -0.33 2.79 -0.67; Ta -2.77 -1.43 0.39; Ta -0.02 1.97 2.46; Ta -2.72 1.18 -1.30; Ta 3.06 -1.10 -0.77; Ta -1.65 -0.90 2.95"}, "at_the_top": {"neighbours": {"Si": {"count": 2, "shortest_Å": 2.41, "mean_Å": 2.59}, "Ta": {"count": 5, "shortest_Å": 2.6, "mean_Å": 2.86}}, "charge_e": -0.12, "volume_Å³": 15.8, "moment_μB": 0.0, "atoms_near": "Si -1.69 -1.32 -1.11; Ta 2.17 1.39 0.30; Ta -0.50 2.69 0.00; Si -1.98 0.79 1.76; Ta 0.38 -2.79 -0.06; Si 1.62 -0.24 2.44; Ta -2.83 0.99 -0.60; Ta 2.85 -1.18 -0.06; Si -1.31 1.85 -2.41; Ta -2.94 -1.61 1.13"}, "moving_most_across_the_top": "the guest", "at_the_end": {"neighbours": {"Si": {"count": 1, "shortest_Å": 2.5, "mean_Å": 2.5}, "Ta": {"count": 8, "shortest_Å": 2.7, "mean_Å": 2.97}}, "charge_e": -0.12, "volume_Å³": 15.1, "moment_μB": 0.0}, "jump_Å": 2.21, "neighbours_left_behind": 5, "other_atoms_that_moved_over_1_Å": [], "band": [[0.0, 0.0], [0.1, 0.0], [0.6, 0.06], [0.8, 0.08], [1.0, 0.04], [1.6, -0.27], [2.0, -0.59], [2.2, -0.69]], "moved_with_spin": false, "rise_in_the_cell's_pressure_from_start_to_top_GPa": 0.11, "estimated_change_at_a_relaxed_volume_eV": {"barrier": 0.01}}}, {"hop": 3, "cell": 2, "between_sites_of": "Ta", "barrier_eV": {"r²SCAN": 0.29, "PBEsol": 0.22, "RPBE": 0.19}, "end_over_start_eV": {"r²SCAN": -0.83, "PBEsol": -0.94, "RPBE": -0.91}, "substitution_energy_eV": {"r²SCAN": -0.02, "PBEsol": -0.02, "RPBE": 0.12}, "binding_to_the_vacancy_eV": {"r²SCAN": 0.24, "PBEsol": 0.24, "RPBE": 0.28}, "activation_over_the_host's_own_atom_eV": {"r²SCAN": -0.36, "PBEsol": -0.34, "RPBE": -0.5}, "barrier_of_the_host's_own_atom_eV": {"r²SCAN": 0.41, "PBEsol": 0.32, "RPBE": 0.41}, "vacancy's_formation_energy_with_no_guest_eV": {"r²SCAN": 3.22, "PBEsol": 3.25, "RPBE": 3.02}, "log10_of_the_hop's_rate_per_s": {"100 °C": {"r²SCAN": 8.9, "PBEsol": 9.9, "RPBE": 10.4, "spread": 1.5}, "400 °C": {"r²SCAN": 10.9, "PBEsol": 11.5, "RPBE": 11.7, "spread": 0.8}}, "in_r²SCAN": {"with_no_vacancy": {"distance_from_the_site_Å": 0.4, "neighbours": {"Si": {"count": 1, "shortest_Å": 2.32, "mean_Å": 2.32}, "Ta": {"count": 9, "shortest_Å": 2.59, "mean_Å": 2.8}}, "charge_e": -0.66, "volume_Å³": 14.7, "moment_μB": 0.0}, "at_the_start": {"neighbours": {"Si": {"count": 1, "shortest_Å": 2.34, "mean_Å": 2.34}, "Ta": {"count": 8, "shortest_Å": 2.6, "mean_Å": 2.81}}, "charge_e": -0.64, "volume_Å³": 16.6, "moment_μB": 0.0, "atoms_near": "Si -0.75 -0.82 -2.06; Ta 1.61 0.68 1.92; Ta -1.26 -0.51 2.34; Ta -1.22 1.92 -1.57; Ta -2.77 -0.54 -0.39; Ta 1.94 -2.11 0.28; Ta 1.80 2.26 -0.29; Ta -1.13 -2.68 0.09; Ta 1.71 -0.21 -2.35"}, "at_the_top": {"neighbours": {"Si": {"count": 1, "shortest_Å": 2.67, "mean_Å": 2.67}, "Ta": {"count": 5, "shortest_Å": 2.58, "mean_Å": 2.68}}, "charge_e": -0.38, "volume_Å³": 16.7, "moment_μB": 0.0, "atoms_near": "Ta -0.79 1.28 -2.09; Ta 2.11 -0.14 1.51; Ta -0.75 -1.38 2.14; Si -0.21 -1.45 -2.22; Ta -2.33 -1.22 -0.76; Ta 2.31 1.55 -0.67; Si -2.96 -0.07 1.52; Si 0.51 0.46 3.34; Ta -0.61 -3.36 -0.22"}, "moving_most_across_the_top": "the guest", "at_the_end": {"neighbours": {"Si": {"count": 1, "shortest_Å": 2.61, "mean_Å": 2.61}, "Ta": {"count": 9, "shortest_Å": 2.69, "mean_Å": 2.99}}, "charge_e": -0.29, "volume_Å³": 15.8, "moment_μB": 0.0}, "jump_Å": 2.51, "neighbours_left_behind": 4, "other_atoms_that_moved_over_1_Å": [], "band": [[0.0, 0.0], [0.4, 0.15], [0.9, 0.3], [1.4, 0.14], [1.9, -0.36], [2.3, -0.68], [2.5, -0.79]], "moved_with_spin": false, "rise_in_the_cell's_pressure_from_start_to_top_GPa": 0.08, "estimated_change_at_a_relaxed_volume_eV": {"barrier": 0.01}}}, {"hop": 4, "cell": 3, "between_sites_of": "Ta", "barrier_eV": {"r²SCAN": 0.18, "PBEsol": 0.18, "RPBE": 0.15}, "end_over_start_eV": {"r²SCAN": -0.19, "PBEsol": -0.15, "RPBE": -0.15}, "substitution_energy_eV": {"r²SCAN": 0.77, "PBEsol": 0.67, "RPBE": 0.77}, "binding_to_the_vacancy_eV": {"r²SCAN": -0.25, "PBEsol": -0.25, "RPBE": -0.2}, "activation_over_the_host's_own_atom_eV": {"r²SCAN": -0.41, "PBEsol": -0.34, "RPBE": -0.43}, "barrier_of_the_host's_own_atom_eV": {"r²SCAN": 0.83, "PBEsol": 0.76, "RPBE": 0.78}, "vacancy's_formation_energy_with_no_guest_eV": {"r²SCAN": 1.88, "PBEsol": 1.84, "RPBE": 1.73}, "log10_of_the_hop's_rate_per_s": {"100 °C": {"r²SCAN": 10.5, "PBEsol": 10.4, "RPBE": 10.9, "spread": 0.5}, "400 °C": {"r²SCAN": 11.8, "PBEsol": 11.8, "RPBE": 12.0, "spread": 0.2}}, "in_r²SCAN": {"with_no_vacancy": {"distance_from_the_site_Å": 0.3, "neighbours": {"Si": {"count": 3, "shortest_Å": 2.49, "mean_Å": 2.55}, "Ta": {"count": 7, "shortest_Å": 2.67, "mean_Å": 2.86}}, "charge_e": -0.21, "volume_Å³": 13.4, "moment_μB": 0.0}, "at_the_start": {"neighbours": {"Si": {"count": 2, "shortest_Å": 2.44, "mean_Å": 2.44}, "Ta": {"count": 6, "shortest_Å": 2.82, "mean_Å": 2.92}}, "charge_e": -0.04, "volume_Å³": 14.3, "moment_μB": 0.0, "atoms_near": "Si -0.22 -0.82 -2.29; Si -0.07 -0.71 2.34; Ta -2.49 -0.63 1.18; Si -0.43 2.44 -1.36; Ta 1.22 2.48 0.63; Si 2.85 0.28 0.23; Ta 1.84 1.09 -2.00; Ta -1.67 2.21 1.02; Ta -2.61 0.34 -1.39; Ta 2.12 -1.72 -1.28; Ta 2.05 -2.13 1.73"}, "at_the_top": {"neighbours": {"Si": {"count": 2, "shortest_Å": 2.36, "mean_Å": 2.37}, "Ta": {"count": 6, "shortest_Å": 2.75, "mean_Å": 3.01}}, "charge_e": -0.06, "volume_Å³": 15.1, "moment_μB": 0.0, "atoms_near": "Si -0.12 -0.01 -2.36; Si 0.02 0.16 2.37; Ta -2.45 0.20 1.22; Ta 2.23 -0.95 -1.32; Ta 2.10 -1.33 1.72; Ta -2.47 1.13 -1.35; Si 2.90 1.04 0.24; Ta 0.46 -3.15 -0.17; Ta 1.89 1.87 -1.98; Ta 1.24 3.18 0.65; Si -0.38 3.21 -1.34; Ta -1.62 3.01 1.04"}, "moving_most_across_the_top": "the guest", "at_the_end": {"neighbours": {"Si": {"count": 2, "shortest_Å": 2.5, "mean_Å": 2.57}, "Ta": {"count": 9, "shortest_Å": 2.65, "mean_Å": 3.01}}, "charge_e": -0.17, "volume_Å³": 15.3, "moment_μB": 0.0}, "jump_Å": 1.92, "neighbours_left_behind": 3, "other_atoms_that_moved_over_1_Å": [], "band": [[0.0, 0.0], [0.2, 0.04], [0.4, 0.1], [0.8, 0.17], [1.1, 0.11], [1.4, -0.04], [1.7, -0.17], [1.9, -0.21]], "moved_with_spin": false, "rise_in_the_cell's_pressure_from_start_to_top_GPa": 0.05, "estimated_change_at_a_relaxed_volume_eV": {"barrier": 0.0}}}], "run_times": ["r²SCAN relaxations and elastic bands in our DFT code, for a hop into a vacancy, 3 runs (99 atoms): 36 to 43 s each on one H200.", "searches for lower electronic states, and single points in r²SCAN, PBEsol and RPBE, in our DFT code, 6 runs (99 to 100 atoms): 44 to 132 s each on one H200.", "a search for paths on the learned potential PET-MAD-S 1.6, 4 runs (99 atoms): 376 to 573 s each on 4 vCPUs (AMD EPYC, Intel Xeon).", "r²SCAN relaxations and elastic bands in our DFT code, for a hop into a vacancy, 5 runs (99 atoms): 30 to 42 s each on one H100.", "searches for lower electronic states, and single points in r²SCAN, PBEsol and RPBE, in our DFT code, 9 runs (99 to 100 atoms): 51 to 163 s each on one H100.", "r²SCAN relaxations in our DFT code, of a guest on the host's site, 4 runs (100 atoms): 321 to 845 s each on 8 vCPUs (AMD EPYC, Intel Xeon).", "r²SCAN relaxation of an element's crystal in our DFT code, 2 runs (1 to 2 atoms): 9 to 11 s each on 8 vCPUs (AMD EPYC).", "PBEsol relaxation of an element's crystal in our DFT code, 2 runs (1 to 2 atoms): 6 to 8 s each on 8 vCPUs (AMD EPYC).", "RPBE relaxation of an element's crystal in our DFT code, 2 runs (1 to 2 atoms): 7 to 9 s each on 8 vCPUs (AMD EPYC)."]}